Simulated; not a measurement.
{"formula": "CsYSiS4", "space_group": "P2_1", "property": "effective masses", "method": {"name": "r²SCAN+rVV10 without spin–orbit coupling or phonons, as the bare bands' conductivity masses, averaged over each edge's carriers at 300 K", "program": "The DFT code and BoltzTraP2 26.3.1", "known_error": "In our tests against HSE06 with spin–orbit coupling, r²SCAN's mean masses were 8% off for the electrons of 12 semiconductors and 13% off for the holes of nine, which were mostly too light."}, "notes": ["A carrier's mass is the harmonic mean over directions.", "The distance to the next band is the least at one k-point, among the states within 0.1 eV of the edge.", "Coordinates of k are in the reciprocal axes of the conventional cell.", "The remaining notes are on the crystal's structure and ground state.", "The gap in r²SCAN+rVV10 is typically 20 to 30% too narrow, by our tests."], "structure": {"cell": {"a": 6.327, "b": 6.669, "c": 9.316, "beta": 109.39}, "sites": [["Cs", "2a", 0.23, 0, 0.4369], ["Y", "2a", 0.2696, 0.9752, 0.9552], ["Si", "2a", 0.2909, 0.5126, 0.1657], ["S", "2a", 0.0789, 0.5658, 0.9394], ["S", "2a", 0.098, 0.507, 0.3106], ["S", "2a", 0.4663, 0.246, 0.7932], ["S", "2a", 0.4895, 0.2483, 0.1895]], "relaxed_in": "r²SCAN+rVV10", "starting_structure": "a calculated one from the Open Quantum Materials Database"}, "values": {"electron_mass_mₑ": 1.4, "electron_masses_by_direction_mₑ": {"along b": 0.87, "at 9° from the normal to the bc plane": 1.2, "at 9° from c": 8.7}, "electron_density_of_states_mass_mₑ": 2.3, "effective_density_of_conduction_states_at_300_K_per_cm3": 8.8e+19, "conduction_bottom_at": "zone-boundary point k = (0.5, 0, −0.5)", "distance_to_the_next_conduction_band_eV": 0.37, "hole_mass_mₑ": 2.3, "hole_masses_by_direction_mₑ": {"along b": 1.1, "at 3° from a": 2.7, "at 3° from the normal to the ab plane": 24}, "hole_density_of_states_mass_mₑ": 4.3, "effective_density_of_valence_states_at_300_K_per_cm3": 2.2e+20, "valence_top_at": "near k = (0.33, 0, 0.17)", "distance_to_the_next_valence_band_eV": 0.01}, "ground_state": {"method": "r²SCAN+rVV10", "program": "dft", "energy_above_hull_meV_per_atom": 0, "magnetic_order": "none"}, "run_times": {"this_property": ["r²SCAN+rVV10 single point with band energies, 5 runs (14 atoms, 24 k-points): from 13 s (bands at 50 k-points) to 63 s (bands at 258 k-points) on 16 vCPUs, summing to 2.7 min.", "r²SCAN+rVV10 single point with band energies (14 atoms, 24 k-points, bands at 2 k-points): 10 s on 4 vCPUs (AMD EPYC).", "BoltzTraP2, band interpolation and Boltzmann transport (14 atoms, 7 bands, 550 irreducible k-points): 5 s on 4 vCPUs (Intel Xeon).", "Together these used 45 vCPU-minutes."]}}